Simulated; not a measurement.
{"formula": "Ba2Pd4PtSn3", "space_group": "P-4m2", "property": "orbital make-up of the electronic states", "method": {"name": "r²SCAN, with Löwdin's projections of the states", "program": "our DFT code", "known_error": "In our tests on 61 crystals, our DFT code and VASP agreed within 0.05 eV on a centre and 1 point on a share nine times in ten, but another choice of orbitals often changes a share by 10 to 60% of itself, and typically moves a centre by 0.1 eV, or by 0.3 for an early metal's d and 0.7 for a metal's p."}, "notes": ["Our DFT code projects the states on free atoms' orbitals, made orthogonal by Löwdin's method, and our own script averages over energy, so counts and shares are approximate.", "A shell's centre is the mean energy of the middle 80% of its filled states, over all its element's atoms, and its marks are the means around their 10% and 90% points. Its count includes its share of the bonds, so a formally empty shell has one too.", "Energies are from the Fermi level, and states are counted down to −12 eV, or −17 for Ba 5p, Sn 5s and Sn 5p. A shell may have gaps between its marks, so its centre is a mean and needn't be a level. Weight in a distant band can pull a mark far out, and the centre too.", "Densities of states are of both spins, and are converged to about 5%, except beside narrow peaks and in dips. Those at the Fermi level are averaged over about 0.1 eV, so beside a steep edge they take in its tail.", "The rest of the states lies in shells that aren't named, such as most elements' outer s, or in no orbital, as between the atoms. Most metals' empty p shells aren't projected on, so their neighbours' counts and shares take in part of that weight.", "The empty d shell of Ba is projected on for the shares, and not for the counts.", "The d shell of Ba is wide enough to take in part of the neighbours' states, so its weight at the Fermi level can be too high.", "These states are calculated without spin–orbit coupling, which would split Ba 5p, Pt 5d and Sn 5p."], "structure": {"cell": {"a": 4.624, "c": 11.029}, "sites": [["Ba", "2g", 0, 0.5, 0.2603], ["Pd", "1a", 0, 0, 0], ["Pd", "1b", 0.5, 0.5, 0], ["Pd", "2g", 0, 0.5, 0.634], ["Pt", "1c", 0.5, 0.5, 0.5], ["Sn", "1d", 0, 0, 0.5], ["Sn", "2g", 0, 0.5, 0.879]], "relaxed_in": "r²SCAN", "starting_structure": "a calculated one from the Alexandria database"}, "values": {"filled_shells": {"Ba 5p": {"electrons_per_atom": 6.0, "centre_eV": -13.31, "lower_mark_eV": -13.4, "upper_mark_eV": -12.5}, "Pd 4d": {"electrons_per_atom": 9.4, "centre_eV": -3.04, "lower_mark_eV": -4.2, "upper_mark_eV": -1.5}, "Pt 5d": {"electrons_per_atom": 9.3, "centre_eV": -2.27, "lower_mark_eV": -3.8, "upper_mark_eV": -0.8}, "Sn 5s": {"electrons_per_atom": 1.5, "centre_eV": -7.42, "lower_mark_eV": -8.5, "upper_mark_eV": -2.1}, "Sn 5p": {"electrons_per_atom": 2.9, "centre_eV": -2.68, "lower_mark_eV": -4.9, "upper_mark_eV": -0.3}}, "states_at_the_fermi_level_per_eV_per_atom": 0.61, "mean_states_per_eV_per_atom_in_ranges_from_the_fermi_level": {"−1.5 to 0 eV": 0.78, "−0.3 to 0 eV": 0.7, "0 to 0.3 eV": 0.52, "0 to 1.5 eV": 0.46}, "shares_at_the_fermi_level_percent": {"Sn 5p": 36, "Pd 4d": 22, "Ba 5d": 17, "Pt 5d": 11, "Sn 5s": 3, "the rest": 11}, "states_at_the_fermi_level_per_eV_per_atom_of_its_element": {"Ba 5d": 0.53, "Pd 4d": 0.33, "Pt 5d": 0.64, "Sn 5s": 0.067, "Sn 5p": 0.73}}, "ground_state": {"method": "r²SCAN", "program": "our DFT code", "energy_above_hull_meV_per_atom": 96, "magnetic_order": "none"}, "notes_on_the_results": {"notes": ["Within 1.5 eV of the Fermi level the density of states, per eV and atom and averaged over about 0.1 eV, is highest (1.08) at the lower end of that range. Within 1.5 eV of the Fermi level it is lowest (0.30) at the upper end of that range."]}, "run_times": {"this_property": ["Our DFT code, r²SCAN single point with density of states, 2 runs (10 atoms, 256 k-points, 1,176-point k-mesh for the density of states): 71 to 95 s each on 16 vCPUs (Intel Xeon).", "Of these, the runs added for the analysis of the shells (methods run: r²SCAN) used 25 vCPU-minutes.", "Of these, the runs added for the analysis of the Fermi level (methods run: r²SCAN) used 19 vCPU-minutes.", "A calculation may also rest on runs that weren't added for it."]}}